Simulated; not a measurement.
{"formula": "AgGaSe2", "space_group": "I-42d", "property": "relaxed structure and ground state", "method": {"name": "r²SCAN", "program": "ABINIT 10.8.3", "in_general": "The crystal is relaxed with density functional theory in ABINIT, a plane-wave PAW code, using r²SCAN, a meta-GGA functional, with spin. DFT starts from a learned potential's guess (PET-MAD or PET-OMat) where that lies near the starting structure, and from the starting structure too where the guess goes far. A few collinear magnetic orders are tried wherever a moment survives, and the relaxation keeps the starting symmetry unless such an order lowers it. All this is at 0 K, for perfectly ordered crystals, without zero-point energy, spin–orbit coupling, a Hubbard U or long-range dispersion forces. ABINIT's PAW files are the JTH set, which was made with PBE."}, "structure": {"cell": {"a": 6.009, "c": 11.006}, "sites": [["Ag", "4a", 0, 0, 0], ["Ga", "4b", 0, 0, 0.5], ["Se", "8d", 0.2822, 0.25, 0.125]], "relaxed_in": "r²SCAN", "starting_structure": "a measured one from the Crystallography Open Database", "before_relaxation": {"space_group": "I-42d", "cell": {"a": 5.973, "c": 10.88}, "sites": [["Ag", "4a", 0, 0, 0], ["Ga", "4b", 0, 0, 0.5], ["Se", "8d", 0.27, 0.25, 0.125]]}}, "values": {"volume_Å3_per_atom": 24.84, "density_g_per_cm3": 5.61, "formation_energy_eV_per_atom": -0.538, "band_gap_eV": 0.82, "least_direct_gap_eV": 0.82, "magnetic_order": "none"}, "measured": ["Measured at an unlisted temperature: a = 5.973 Å and c = 10.880 Å (Hahn et al., Zeitschrift für anorganische und allgemeine Chemie, 1953; COD 1509351). The relaxed volume is 2.4% larger. In the measured cell, the relaxed fractional coordinates put every atom within 0.08 Å of its measured place."], "notes_on_the_results": {"notes": ["Relaxed AgGaSe₂: space group I-42d, 8 atoms in the primitive cell, 24.84 Å³ per atom, 5.61 g/cm³", "Neighbours: Ag has 4 Se at 2.65 Å [AgSe₄ tetrahedron, angles 106 to 117°]. Ga has 4 Se at 2.42 Å [GaSe₄ tetrahedron]. Se has 2 Ga at 2.42 Å and 2 Ag at 2.65 Å.", "Formation energy: −0.538 eV per atom, from fcc Ag (space group Fm-3m), α-Ga (space group Cmce) and trigonal Se (space group P3_121).", "Magnetism: no moments survive from a start with parallel spins.", "Band gap (r²SCAN): 0.82 eV, direct, at Γ."]}, "run_times": {"this_calculation": ["ABINIT, r²SCAN single point, 3 runs (8 atoms): from 83 s (3×3×3 k-mesh, spin-polarised, light settings) to 91 s (5×5×5 k-mesh) on 16 vCPUs (Intel Xeon), summing to 4.4 min.", "The learned potential PET-OMat, finite-difference Hessian to precondition DFT's relaxation (8 atoms): 11 s on 4 vCPUs (AMD EPYC).", "ABINIT, r²SCAN relaxation (8 atoms, 75 k-points, 3 steps): 4.3 min on 16 vCPUs (Intel Xeon).", "ABINIT, r²SCAN single point with band energies (8 atoms, 5×5×5 k-mesh, bands at 73 k-points): 2.3 min on 16 vCPUs (Intel Xeon).", "Together these used 2.9 vCPU-hours."]}}